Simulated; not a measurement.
{"formula": "Cs2KPd3F12", "space_group": "C2", "property": "refractive index and optical absorption", "method": {"name": "r²SCAN by independent particles, moved to HSE06's gap, without excitons, local fields, phonons or spin–orbit coupling", "program": "dft", "known_error": "We have no test on magnets, and in our tests on 54 other crystals with direct gaps over 1.2 eV, it missed the refractive index measured below the gap by 3% on average."}, "notes": ["The onsets share the error of HSE06's gap. In our one test on a magnet of a 4d or 5d metal HSE06's gap was about 2 eV wider than the measured one, and in 44 magnetic insulators of 3d metals it missed by 0.7 eV on average.", "The remaining notes are on the crystal's structure and ground state.", "The crystal's structure is within 0.1 Å of space group C2/m.", "r²SCAN can choose the wrong magnetic order, or give one to a crystal that really has none."], "caution": "Some of these results are doubtful; see the notes after them.", "values": {"refractive_index_at_long_wavelengths": 1.85, "electronic_permittivity": 3.42, "refractive_index_at_589_nm": 2.1, "refractive_index_at_589_nm_by_polarisation": {"at 24° from a": 1.75, "at 57° from c": 2.18, "along b": 2.33}, "birefringence_at_long_wavelengths": 0.236, "birefringence_at_589_nm": 0.578, "abbe_number": null, "onset_of_direct_absorption_at_1_per_μm_eV": 2.39, "onset_above_band_gap_eV": 0.09, "onset_of_direct_absorption_at_10_per_μm_eV": 2.43, "direct_absorption_at_589_nm_per_μm": 0, "efficiency_of_an_ideal_solar_cell_0.5_μm_thick_by_direct_absorption_percent": 14.0}, "structure": {"cell": {"a": 13.246, "b": 7.788, "c": 7.232, "beta": 122.91}, "sites": [["Cs", "4c", 0.124, 0, 0.4031], ["K", "2a", 0, 0.5012, 0], ["Pd", "2b", 0, 0.5023, 0.5], ["Pd", "4c", 0.2497, 0.7503, 0.9991], ["F", "4c", 0.0756, 0.6958, 0.7361], ["F", "4c", 0.0793, 0.3136, 0.7386], ["F", "4c", 0.1281, 0.5021, 0.4512], ["F", "4c", 0.1862, 0.0011, 0.9454], ["F", "4c", 0.1913, 0.2849, 0.1894], ["F", "4c", 0.191, 0.7157, 0.1881]], "relaxed_in": "r²SCAN", "starting_structure": "a calculated one from the Alexandria database"}, "ground_state": {"method": "r²SCAN", "program": "dft", "energy_above_hull_meV_per_atom": 23, "magnetic_order": "antiferromagnetic"}, "notes_on_the_results": {"notes": ["Every transition is moved up by 1.55 eV, which makes the least direct gap 2.39 eV, as in HSE06. The band gap in HSE06 is 2.31 eV, and without phonons nothing is absorbed between the two.", "The transition across r²SCAN's least direct gap is forbidden or nearly so: its Kane energy 2|p|²/m is under 0.01 eV. No transition at that point up to 3.0 eV higher has a mean Kane energy of 1 eV. But absorption is strong just above that gap, so the transition across the least direct gap doesn't describe the edge.", "Some polarisation reaches 1 per μm at 2.39 eV, and at 3.48 eV all of them do, a spread of 1.09 eV. The first polarisation lies at 59° from c and the last at 25° from a, 89° apart.", "Up to 9 eV, the mean ε₂, smoothed by 0.1 eV, has peaks of 3.3 at 3.0 eV and 3.3 at 7.4 eV.", "The mean index rises by 0.2527 from 656 to 486 nm, for an Abbe number of 4.4, which doesn't count, since the crystal absorbs at or near those wavelengths.", "Sunlight (AM1.5G) offers 8.9 mA/cm² above the band gap of 2.31 eV, of which a film 500 nm thick on a mirror, with no reflection at its front, absorbs 7.6 by direct transitions. With only the radiative loss of a perfect absorber with that gap, a film's efficiency would be 14.0%. That is as uncertain as the absorption near the edge.", "The shift exceeds the gap that it corrects, so the strength of the absorption near the edge is uncertain. Where that absorption is strong, the index is uncertain too, even at long wavelengths. In a magnet one shift for all transitions is crude, and those within an ion's own shell, which colour many such crystals, are missing.", "The remaining notes are on the crystal's structure and ground state.", "The crystal's relaxation began in space group R-3m with 18 atoms in the primitive cell, and didn't keep that symmetry.", "Against the structure on which the magnetic orders were first compared, the lowest one's relaxation strains the crystal by up to 5.1% and shifts atoms by up to 0.65 Å.", "Without a U, the gap in r²SCAN of a compound with moments on an open d shell can be several times too narrow."]}, "run_times": {"this_property": ["HSE06 single point with band energies (36 atoms, 15 k-points, bands at 9 k-points, spin-polarised): 2.2 min on 32 vCPUs (AMD EPYC).", "r²SCAN single point with independent-particle optics (36 atoms, 64 k-points, 320 bands, k·p interpolation between the k-points, spin-polarised): 5.3 min on 16 vCPUs (Intel Xeon).", "r²SCAN single point with independent-particle optics (36 atoms, 64 k-points, 1 k-point for the optics, 79 empty bands, spin-polarised): 55 s on 16 vCPUs (AMD EPYC).", "Together these used 2.9 vCPU-hours."]}}